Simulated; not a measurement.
{"formula": "RhPd3Cu2", "space_group": "P4/mmm", "property": "optical response and colour of a metal", "method": {"name": "r²SCAN", "program": "dft", "known_error": "In our tests on 21 metals, its reflectance near 633 nm missed the measured one by 4 percentage points in the median, but by 19 to 28 in copper, TiN and AuAl₂, and in an earlier test by 38 in VN."}, "notes": ["The spectrum is that of independent particles, without local fields or spin–orbit coupling. The free electrons' damping isn't calculated, but taken as 0.1 eV. The transitions between bands are smeared by 0.1 eV, and their lifetimes, which would smooth peaks and dips, are left out.", "A reflectance is a flat surface's at normal incidence, and the colour is that of its mirror reflection in daylight. They and ε are means over polarisations. The film is free-standing and has that mean ε, and the sunlight is AM1.5G. The sphere is far smaller than the wavelength, and a value for a range is a mean over photon energy.", "r²SCAN puts the filled d bands of Cu too high, so any transitions from them begin too low, in a true metal by some tenths of an eV. These are the figures of the magnetic order that is given, and can change much with that order. The plasma energy and colour can be far off if the moments are false.", "The lowest plasmon is taken as the first energy at which ε₁ rises through zero with an ε₂ under 2, or under 5 if that zero is sharp.", "The remaining notes are on the crystal's structure and ground state.", "r²SCAN can give a metal moments that are too large, or that the real one lacks, and can choose the wrong order."], "caution": "The crystal's structure or ground state is in some doubt; see the notes after the results.", "structure": {"cell": {"a": 2.75, "c": 10.85}, "sites": [["Rh", "1a", 0, 0, 0], ["Pd", "1d", 0.5, 0.5, 0.5], ["Pd", "2h", 0.5, 0.5, 0.1774], ["Cu", "2g", 0, 0, 0.3394]], "relaxed_in": "r²SCAN", "starting_structure": "a calculated one from the Alexandria database"}, "values": {"unscreened_plasma_energy_of_free_electrons_eV": 5.93, "least_unscreened_plasma_energy_over_polarisations_eV": 5.36, "polarisation_of_plasmon_and_onset": "across c", "lowest_plasmon_eV": null, "interband_onset_eV": null, "reflectance_percent": {"450 nm": 62, "550 nm": 67, "633 nm": 70, "650 nm": 70}, "permittivity_at_633_nm": {"ε1": -14, "ε2": 20}, "interband_ε2": {"0.5 eV": 96, "0.75 eV": 72, "1 eV": 52, "1.25 eV": 39, "1.5 eV": 28, "2 eV": 20, "3 eV": 12, "5 eV": 5.5}, "plasmonic_quality_−ε1/ε2_at_633_nm": 0.69, "colour_CIELAB": {"L*": 86, "a*": 0, "b*": 4, "C*": 4}, "sunlight_absorbed_by_an_opaque_piece_percent": 28, "daylight_through_a_10_nm_film_percent": 22, "width_of_hyperbolic_range_eV": 0.0, "absorption_of_a_small_sphere_in_water_um2_per_um3": {"400 to 700 nm": 15, "700 to 1350 nm": 3.2}, "mean_interband_ε2_from_800_to_2500_nm": 55}, "ground_state": {"method": "r²SCAN", "program": "dft", "energy_above_hull_meV_per_atom": 44, "magnetic_order": "ferromagnetic"}, "notes_on_the_results": {"notes": ["The free electrons' plasma energy is 5.93 eV (6.2 across c and 5.4 along c). The plasmon is given for light polarised across c, where the crystal conducts best. That polarisation's ε₁ first rises through zero at 7.86 eV, but with an ε₂ of 2.1 that is too damped to count as a plasmon. With such a loss a zero counts only if its width is under a fifth of its energy, and this one's width is 5.89 eV. That polarisation has no plasmon up to 24 eV. By axis, the lowest plasmons are: none under 8 eV (a zero at 7.86 eV is too damped) across c and 7.78 eV along c.", "For light polarised across c, the ε₂ of the transitions between bands is already over 1 at 0.3 eV, the lowest energy that is looked at, so no onset is given.", "The absorption of a small sphere of it in water has no strong, clear peak between 0.5 and 5 eV, but rises to 92 μm² per μm³ by 5 eV. The sphere's plasmon needs ε₁ near −3.5 and a small ε₂.", "From 7.78 eV to 7.86 eV, ε₁ is negative for one polarisation and positive for another. But to count as hyperbolic it has to be larger in size than ε₂ in both, and no such range is 0.05 eV wide. Within that stretch it comes nearest at 7.81 eV, where ε is −0.04 + 2.2i across c and 0.04 + 1.9i along c.", "The remaining notes are on the crystal's structure and ground state.", "The ground state leaves out spin–orbit coupling, which is strong on Rh, and can change or remove the moments, and with them the order and any gap."]}, "run_times": {"this_property": ["r²SCAN single point with independent-particle optics (6 atoms, 1,296 k-points, 324-point k-mesh for the optics, 105 bands, k·p interpolation between the k-points, spin-polarised): 3.8 min on 4 vCPUs (Intel Xeon)."]}}